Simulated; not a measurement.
{"formula": "FeInF6", "space_group": "R-3", "property": "lattice thermal conductivity", "of": {"temperature_K": 600}, "method": {"name": "the phonons' Boltzmann equation with three-phonon, four-phonon and isotope scattering but none by spins, and wave-like tunnelling between branches, on forces from r²SCAN+U", "program": "The DFT code, phono3py 4.13 and FourPhonon 1.3, with our own scripts for the force constants", "known_error": "In our test of r²SCAN near 300 K on 7 crystals with such strongly damped phonons, it was typically a factor of 1.4 from the measured value, and mostly too low. None of those was a metal or a magnet, or held hydrogen."}, "notes": ["The crystal is taken as perfectly ordered, and any mixing of its elements on one kind of site, as in a solid solution, would usually lower the conductivity, and greatly if their masses differ widely.", "The conductivity is a mean over directions, for the perfect lattice as it is at 0 K, whether or not that survives to this temperature.", "The force constants were fitted to the forces in 84 randomly displaced supercells, with Born charges found by perturbation theory with PBEsol+U, on the crystal as relaxed in that, with a U of 3.5 eV on Fe.", "The strongest bonds set the cubic forces' share, which says little of a loosely held atom.", "The carriers' medians are weighted by the heat that each mode carries, and that of the free path needn't be the product of the other two. These medians follow whichever modes still carry the heat, so more scattering can raise them.", "Branches are counted from the lowest at each wavevector.", "The phonons' mesh has 1,089 wavevectors, and a listed mode's share of the heat is that of all its equivalent wavevectors together. The modes nearest Γ also stand for the longer waves that the mesh misses, so their shares, and those of the lowest frequencies, depend on the mesh. The four-phonon rates are sampled at random, so the lifetime and share of a mode that is scattered mostly that way can be far off.", "Tunnelling between branches is in the conductivity, and is left out of the shares of the heat and of the medians.", "The heat capacity and the diffusivity too are the vibrations' alone.", "Wavevectors q are in the reciprocal axes of the conventional cell.", "The remaining notes are on the crystal's structure and ground state.", "In our tests on five chlorides and bromides, the gap in r²SCAN with a U was up to 1.5 eV too narrow. We have tested no fluoride, whose gap may be several eV too narrow.", "r²SCAN+U can choose the wrong magnetic order, or give one to a crystal that really has none."], "caution": "Some of these results are doubtful; see the notes after them.", "values": {"conductivity_W_per_m_K": 2.6, "conductivity_by_axis_W_per_m_K": {"a": 2.3, "b": 2.3, "c": 3.1}, "isotopically_pure_conductivity_W_per_m_K": 2.6, "conductivity_in_100_nm_grains_W_per_m_K": 2.3, "conductivity_by_axis_within_one_100_nm_grain_W_per_m_K": {"a": 2.1, "b": 2.1, "c": 2.7}, "frequency_below_which_heat_is_carried_in_100_nm_grains_cm-1": {"50%": 62, "90%": 285}, "percent_of_heat_by_the_lowest_three_branches_in_100_nm_grains": 81, "lattice_thermal_diffusivity_mm2_per_s": 0.89, "isochoric_heat_capacity_MJ_per_m3_K": 2.9, "heat_carriers": {"median_free_path_nm": 7.1, "median_speed_km_per_s": 2.9, "median_lifetime_ps": 2.4, "percent_of_heat_capacity_that_carries_half_the_heat": 1.9}, "frequency_below_which_heat_is_carried_cm-1": {"50%": 58, "90%": 250}, "percent_of_heat_by_frequency_cm-1": {"0 to 50": 41, "50 to 100": 41, "100 to 150": 4, "150 to 200": 3, "200 to 250": 1, "250 to 300": 2, "300 to 350": 3, "350 to 400": 1, "over 400": 4}, "percent_of_heat_by_branch": {"1": 34, "2": 33, "3": 16, "4": 1, "5": 1, "6": 1, "7 to 24": 14}, "modes_that_carry_the_most_heat": [{"branch": 1, "at": "q = (1/11, 0, 0)", "equivalent_wavevectors": 6, "frequency_cm-1": 16, "speed_km_per_s": 3.5, "lifetime_ps": 23, "percent_of_heat": 4.5}, {"branch": 2, "at": "q = (1/11, 0, 0)", "equivalent_wavevectors": 6, "frequency_cm-1": 19, "speed_km_per_s": 3.9, "lifetime_ps": 19, "percent_of_heat": 4.5}, {"branch": 2, "at": "q = (0, 1/11, 1/3)", "equivalent_wavevectors": 6, "frequency_cm-1": 25, "speed_km_per_s": 3.4, "lifetime_ps": 15, "percent_of_heat": 2.9}, {"branch": 3, "at": "q = (1/11, 0, 0)", "equivalent_wavevectors": 6, "frequency_cm-1": 28, "speed_km_per_s": 4.7, "lifetime_ps": 6.8, "percent_of_heat": 2.5}, {"branch": 1, "at": "q = (0, 1/11, 1/3)", "equivalent_wavevectors": 6, "frequency_cm-1": 21, "speed_km_per_s": 2.5, "lifetime_ps": 15, "percent_of_heat": 1.6}, {"branch": 2, "at": "q = (2/11, −1/11, 1/3)", "equivalent_wavevectors": 6, "frequency_cm-1": 38, "speed_km_per_s": 4.0, "lifetime_ps": 5.9, "percent_of_heat": 1.2}, {"branch": 2, "at": "q = (1/11, 1/11, 1/3)", "equivalent_wavevectors": 6, "frequency_cm-1": 34, "speed_km_per_s": 3.6, "lifetime_ps": 6.9, "percent_of_heat": 1.2}, {"branch": 1, "at": "q = (1/11, 0, 1/3)", "equivalent_wavevectors": 6, "frequency_cm-1": 19, "speed_km_per_s": 1.8, "lifetime_ps": 20, "percent_of_heat": 1.1}], "heat_capacity_weighted_anharmonic_linewidth_percent_of_frequency": 7.6, "cubic_forces_at_classical_thermal_displacements_percent_of_harmonic": 29, "four_phonon_percent_of_heat_carrying_phonons_scattering": 23, "tunnelling_percent_of_conductivity": 19}, "structure": {"cell": {"a": 5.188, "c": 14.01}, "sites": [["Fe", "3a", 0, 0, 0], ["In", "3b", 0, 0, 0.5], ["F", "18f", 0.0138, 0.3813, 0.747]], "relaxed_in": "r²SCAN+U (U = 2.5 eV on Fe)", "starting_structure": "a calculated one, made by putting other elements into a structure from the Materials Project or the Crystallography Open Database and relaxing it with the learned potential PET-OMat"}, "ground_state": {"method": "r²SCAN+U", "program": "dft", "energy_above_hull_meV_per_atom": 7, "magnetic_order": "antiferromagnetic"}, "notes_on_the_results": {"notes": ["The forces are those of the antiferromagnetic state that was calculated, at 0 K. Its spins then have less symmetry than the crystal, so the fit averages the force constants over their domains, and misses the harmonic forces by 0.2%. Heat that the spins carry is left out, and so is their scattering of phonons. That scattering would lower the lattice's part, above all where the spins are disordered. In our test at 300 K, MnF₂, MnO and MnTe, and NiO and Fe₂O₃ with a U, came out at 0.7 to 1.4 times their measured conductivities, but Cr₂O₃ at 3.4 times.", "The conductivity would be 26% higher without four-phonon scattering, and 1% lower in the relaxation-time approximation.", "Our own correction for the longest sound waves, which phono3py's mesh samples poorly, gives 8% of the conductivity.", "The grains' walls are taken to scatter every phonon. The conductivity in grains includes 0.50 W/(m K) of tunnelling, which was calculated again with the walls' scattering added to the modes' widths. The values by axis within one grain include tunnelling.", "Tunnelling isn't calculated again for the mean values without four-phonon scattering and with one isotope of each element, but is held at 0.50 W/(m K).", "By the fitted force constants, the lowest optical mode at Γ is 122 cm⁻¹, with 100% of its kinetic energy on F; and the lowest mode of the waves that double the cell, at q = (0, 1/2, 1), is 54 cm⁻¹, with 49% of its kinetic energy on In, 29% on F and 22% on Fe. A mode can be low because its atoms are heavy, so these shares needn't show which atom is held most loosely.", "At 600 K its phonons are strongly damped. Heat then also shifts their frequencies, which is left out, and can change the value by a third or more.", "A separate calculation of its harmonic spectrum, by frozen waves, found no imaginary mode at its own wavevectors."]}, "run_times": {"this_property": ["Drawing of randomly displaced supercells: 2 s on 4 vCPUs (Intel Xeon).", "r²SCAN+U single point, 88 runs (spin-polarised): from 8 s (48 atoms, 6 k-points) to 31 s (80 atoms, 2×2×2 k-mesh) on 16 vCPUs (AMD EPYC), summing to 24 min.", "PBEsol+U single point (16 atoms, 48 k-points, spin-polarised): 14 s on 4 vCPUs (AMD EPYC).", "PBEsol+U single point (16 atoms, 168 k-points, spin-polarised): 14 s on 16 vCPUs (AMD EPYC).", "PBEsol+U relaxation (16 atoms, 48 k-points, spin-polarised, 7 steps): 13 s on 16 vCPUs (AMD EPYC).", "PBEsol+U single point with band energies, 2 runs (16 atoms, 168 k-points, spin-polarised): 18 s (bands at 60 k-points) and 24 s (bands at 156 k-points) on 16 vCPUs (AMD EPYC).", "PBEsol+U DFPT permittivity and Born charges with their ground state (16 atoms, 48 k-points, further k-points of its own for the field's response, spin-polarised): 36 s on 16 vCPUs (AMD EPYC).", "phono3py and FourPhonon, phonon Boltzmann transport with three-phonon scattering and randomly sampled four-phonon processes, after a fit of force constants to given forces (8 atoms, 1,089 three-phonon q-points): 2.7 min on 16 vCPUs (AMD EPYC).", "Together these used 7.6 vCPU-hours."]}}